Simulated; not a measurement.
{"formula": "ZrNBr", "space_group": "R-3m", "property": "point defect", "of": {"defect": "Br on N's site"}, "method": {"name": "HSE06 supercell at one k-point, with the atoms held where r²SCAN+rVV10 left them after a search in PBEsol, and corrected for its size", "program": "VASP 6.6.1, with our DFT code for the band gap and the permittivities, and pydefect 0.10.1 for the correction"}, "notes": ["Charges from +2 to 0 were calculated, in a supercell of 48 atoms whose images lie 9.6 Å apart. There, at one mean-value k-point, away from Γ, VASP relaxed ten defect structures with PBEsol, and then, with r²SCAN+rVV10, the best at each charge that the defect held. A relaxation stops, often at its first step in the second functional, once it is predicted to gain under 4 meV more in the first or 8 meV in the second, and that gain is counted. One that runs out of steps may have up to 50 meV left. The size correction (after Kumagai and Oba) uses a static permittivity of 5.9 to 14.4 by axis.", "Only the nearest neighbours are listed, so longer bonds may be left out.", "The remaining notes are on the crystal's structure and ground state.", "The gap in r²SCAN+rVV10 is typically 20 to 30% too narrow, by our tests."], "caution": "Some of these results are doubtful; see the notes after them.", "values": {"host_band_gap_eV": 2.37, "stable_charges": [2, 1, 0], "further_charges_may_be_stable": true, "transition_levels": [{"charges": "+2/+1", "above_valence_band_eV": null, "below_conduction_band_eV": null}, {"charges": "+1/0", "above_valence_band_eV": null, "below_conduction_band_eV": null}]}, "structure": {"cell": {"a": 3.641, "c": 29.342}, "sites": [["Zr", "6c", 0, 0, 0.1224], ["N", "6c", 0, 0, 0.1961], ["Br", "6c", 0, 0, 0.3884]], "relaxed_in": "r²SCAN+rVV10", "starting_structure": "a calculated one from the Materials Project"}, "ground_state": {"method": "r²SCAN+rVV10", "program": "our DFT code", "energy_above_hull_meV_per_atom": 0, "magnetic_order": "none"}, "notes_on_the_results": {"notes": ["VASP then ran HSE06 on two of the defect's structures and on the perfect cell, with the atoms held. Those are the states that were stable in r²SCAN or might become so, and the hybrid hasn't tested any other charge. The valence-band top is the perfect cell's highest level, moved by r²SCAN's step from its k-point to the true top, and the gap of 2.4 eV is HSE06's by our DFT code.", "A carrier is widely spread in the hybrid. In so small a cell its exchange with itself and the size correction then make its level too deep, so that isn't settled.", "As the Fermi level rises through the gap, the defect's charge goes from +2 to +1, then 0. (+2/+1) isn't settled, and came out 1.77 eV above the valence-band top and 0.59 eV below the conduction-band bottom. (+1/0) isn't settled: at a charge of 0, a further electron may well be held like the one before it, but this method can't show by how much. It isn't known whether the defect can turn negative.", "Counting from the valence-band top, the study from r²SCAN+rVV10's energies, in the same gap, has (+2/+1) not settled; (+1/0) not settled. Not all of that study's levels are settled.", "At a charge of +2, it has 4 Zr at 2.51 to 2.61 Å and 3 N at 2.78 Å, where N had 4 Zr at 2.15 Å and 3 N at 2.72 Å. At a charge of +1, with one unpaired electron and 68% of the atoms' spin on eight Zr, it has 4 Zr at 2.51 to 2.62 Å and 3 N at 2.81 Å, where N had 4 Zr at 2.15 Å and 3 N at 2.72 Å.", "At a charge of +1 a carrier has a wide orbital, which in so small a cell gains up to 0.15 eV too much by exchange with itself, so it may be bound that much less."], "on_the_method": {"known_error": "This sort of defect wasn't checked systematically, but donors' levels deeper than 0.1 eV were 0.3 eV from measured ones on average, and anion vacancies' 0.5 eV."}}, "run_times": {"this_property": ["Our DFT code, r²SCAN single point, 2 runs (6 atoms): 6 s (100 k-points) and 9 s (432 k-points) on 4 vCPUs (AMD EPYC).", "Our DFT code, r²SCAN single point with band energies, 2 runs (6 atoms, 100 k-points): 7 s (bands at 33 k-points) and 8 s (bands at 81 k-points) on 4 vCPUs (AMD EPYC).", "Our DFT code, HSE06 single point with band energies (6 atoms, 100 k-points, bands at 1 k-point): 21 s on 16 vCPUs (AMD EPYC).", "Our DFT code, r²SCAN single point with band energies (6 atoms, 169 k-points, bands at 4 k-points): 6 s on 4 vCPUs (AMD EPYC).", "Our DFT code, r²SCAN DFPT Γ-point phonons, permittivity and Born charges with their ground state (6 atoms, 169 k-points, further k-points of its own for the field's response): 14 s on 16 vCPUs (AMD EPYC).", "pydefect, finite-size charge corrections, 8 runs: 2 to 3 s each on 4 vCPUs (AMD EPYC), summing to 19 s.", "Its runs, timed or not, include those on the perfect crystal, and the semilocal search for the defect's structures."]}}